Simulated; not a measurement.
{"formula": "La8P3S5", "space_group": "R-3m", "property": "electric field gradients and quadrupole couplings", "method": {"name": "r²SCAN+rVV10", "program": "dft", "known_error": "In our tests on 74 crystals, 83 quadrupole couplings of various elements lay typically 10% from the measured ones, and within 25% four times in five, though small ones can be far off."}, "notes": ["The gradients are for atoms at rest. Vzz is the tensor's principal value of largest size. A coupling is the size of eQVzz/h, for the isotope's tabulated quadrupole moment Q (Stone, IAEA, INDC(NDS)-0833, 2021). A site's number counts its element's sites in the structure's order."], "caution": "Some of these results are doubtful; see the notes after them.", "structure": {"cell": {"a": 8.401, "c": 20.541}, "sites": [["La", "6c", 0, 0, 0.2484], ["La", "18h", 0.1654, 0.8346, 0.0847], ["P", "9d", 0.5, 0, 0.5], ["S", "3a", 0, 0, 0], ["S", "3b", 0, 0, 0.5], ["S", "9e", 0.5, 0, 0]], "relaxed_in": "r²SCAN+rVV10", "starting_structure": "a guess, made by putting other elements into another crystal's structure, and relaxing or resizing it with learned potentials"}, "values": {"sites": {"La1": {"Vzz_1e21_V_per_m2": 0.63, "asymmetry": 0.0, "Vzz_axis": "along c", "isotope": "139La", "quadrupole_coupling_size_MHz": 3.13, "highest_NQR_line_MHz": 0.671}, "La2": {"Vzz_1e21_V_per_m2": 4.15, "asymmetry": 0.17, "Vzz_axis": "towards a neighbouring S", "isotope": "139La", "quadrupole_coupling_size_MHz": 20.7, "highest_NQR_line_MHz": 4.42}, "P": {"Vzz_1e21_V_per_m2": -0.4, "asymmetry": 0.63}, "S1": {"Vzz_1e21_V_per_m2": -0.61, "asymmetry": 0.0, "isotope": "33S", "quadrupole_coupling_size_MHz": 1.03, "highest_NQR_line_MHz": 0.514}, "S2": {"Vzz_1e21_V_per_m2": 0.63, "asymmetry": 0.0, "isotope": "33S", "quadrupole_coupling_size_MHz": 1.06, "highest_NQR_line_MHz": 0.53}, "S3": {"Vzz_1e21_V_per_m2": -0.63, "asymmetry": 0.5, "isotope": "33S", "quadrupole_coupling_size_MHz": 1.05, "highest_NQR_line_MHz": 0.547}}}, "ground_state": {"method": "r²SCAN+rVV10", "program": "dft", "energy_above_hull_meV_per_atom": 1, "magnetic_order": "none"}, "notes_on_the_results": {"notes": ["At P, S1, S2 and S3, a coarser mesh of k-points may change the gradient by up to a quarter, or by 0.04 × 10²¹ V/m² where it is small."]}, "run_times": {"this_property": ["r²SCAN+rVV10 single point with electric field gradients, 2 runs (16 atoms): 15 s (6×6×6 k-mesh) and 18 s (8×8×8 k-mesh) on 16 vCPUs (AMD EPYC)."]}}